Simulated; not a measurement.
{"formula": "BaPuO3", "space_group": "Pnma", "property": "surface energy and band edges", "of": {"face": "(1 0 0)", "termination": "2 O, with BaO at 1.34 Å beneath it as cut"}, "method": {"name": "r²SCAN on a slab, with HSE06 for the band edges that are marked so", "program": "dft", "known_error": "Magnets with a gap are untested, and on ten faces of other crystals ionisation energies were on average 0.8 eV too low in r²SCAN and 0.4 eV off in HSE06, and up to 1.7 and 1.1 too low."}, "notes": ["The slab was started in the crystal's magnetic order, and no other was tried at the face.", "Its f electrons can settle in other orbitals than the crystal's, which isn't checked directly. In our tests that moved a metal's surface energy by about 0.1 J/m², and made an oxide's far too high.", "The moments are sizes, for each element's outermost atoms, however deep those lie. Each is within a sphere whose radius is about 0.4 of its atom's shortest bond, so a change in that bond at the face changes the value by that alone.", "The cut breaks 14.7 Ba–O (2.88 to 3.33 Å) and 7.3 Pu–O (2.22 Å) bonds per nm², for the two new faces together.", "The slab's atoms weren't shaken in DFT, so any distortion that orders the orbitals at the face may have been missed. In our tests with a U on six faces whose ions have a choice of orbitals, shaking lowered two surface energies, by 12 and 23%.", "The slab is bare and stoichiometric. A learned potential (PET-OMat) chose its cut and starting positions, from which r²SCAN relaxed it, with its middle held. A reconstruction may have been missed.", "The remaining notes are on the crystal's structure and ground state.", "A partly filled 5f shell has several states in r²SCAN, and a calculation can end in one that is up to 0.1 eV per atom above the lowest, with another gap and another ranking of the magnetic orders.", "r²SCAN puts the filled 5f levels of plutonium too high and the empty ones too low, so the real gap may be much wider than r²SCAN's, as it was by 1.5 to 2 eV in our tests of three dioxides.", "r²SCAN can choose the wrong magnetic order, or give one to a crystal that really has none."], "caution": "Some of these results are doubtful; see the notes after them.", "structure": {"cell": {"a": 6.188, "b": 8.759, "c": 6.216}, "sites": [["Ba", "4c", 0.0169, 0.25, 0.4905], ["Pu", "4a", 0, 0, 0], ["O", "4c", 0.4846, 0.25, 0.5722], ["O", "8d", 0.2323, 0.5428, 0.731]], "relaxed_in": "r²SCAN", "starting_structure": "a measured one from the Crystallography Open Database", "slab": {"atoms": 60, "thickness_A": 18.6, "surface_cell": {"a": 6.22, "b": 8.76, "gamma": 90.0}}}, "values": {"surface_energy_J_per_m2": 0.97, "ionisation_energy_eV": 3.83, "electron_affinity_eV": 3.05, "ionisation_energy_hse06_eV": 5.12, "electron_affinity_hse06_eV": 2.56, "gap_at_face_eV": 0.78, "tensile_surface_stress_averaged_over_directions_N_per_m": 0.6, "outer_atoms_move_out_from_slab_middle_A": {"O": -0.51}, "moment_within_spheres_of_topmost_atoms_μB": {"Pu": 3.34}, "their_moment_within_spheres_in_the_crystal_μB": {"Pu": 3.56}}, "ground_state": {"method": "r²SCAN", "program": "dft", "energy_above_hull_meV_per_atom": 0, "magnetic_order": "ferromagnetic", "kind_of_order_is_decided_in_this_method": false}, "notes_on_the_results": {"notes": ["The surface stress isn't converged with thickness: a thinner slab gives 0.4 N/m.", "The values leave out spin–orbit coupling, which takes the crystal's gap from 0.78 to 0.73 eV, and can move both band edges.", "The remaining notes are on the crystal's structure and ground state.", "The ground state's moments on plutonium are the spins alone, without the orbital moments that spin–orbit coupling brings. The real moments on plutonium, and their order, may be quite different, or they may vanish.", "The magnetic order is undecided, since the lowest states are too close to rank with confidence.", "The gap depends on the order: in r²SCAN and on the same k-points, another state, with opposed spins and no net moment, has a gap that is 0.06 eV wider."]}, "run_times": {"this_property": ["The learned potential PET-OMat, first guess at the structure, which DFT may not use (20 atoms): 9 s on 4 vCPUs (AMD EPYC).", "The learned potential PET-OMat, screening and relaxations of candidate slabs, 4 runs (at most 96 atoms): from 60 s (1 face) to 2.8 min (12 faces) on 16 vCPUs, summing to 5.8 min.", "r²SCAN single point, with its SCF unconverged, 3 runs (60 atoms, spin-polarised, cell with vacuum): from 35 min to 71 min (both of those: 25 k-points) on 16 vCPUs (Intel Xeon), summing to 2.5 h.", "r²SCAN single point, 3 runs (60 atoms, spin-polarised, cell with vacuum): from 28 min to 44 min (both of those: 25 k-points) on 32 vCPUs, summing to 1.7 h.", "r²SCAN single point, 10 runs (spin-polarised): from 3.3 min (20 atoms, 100 k-points) to 33 min (60 atoms, 20 k-points, cell with vacuum) on 16 vCPUs, summing to 1.7 h.", "r²SCAN relaxation in a fixed cell (40 atoms, 16 k-points, spin-polarised, cell with vacuum, 7 steps): 86 s on one H100 GPU.", "r²SCAN relaxation in a fixed cell, 2 runs (60 atoms, spin-polarised, cell with vacuum): 2.5 h (12 k-points, 11 steps) and 2.6 h (16 k-points, 9 steps) on 32 vCPUs (Intel Xeon).", "r²SCAN relaxation in a fixed cell, 2 runs (40 atoms, 12 k-points, spin-polarised, cell with vacuum, 7 steps): 81 min to 2.4 h each on 4 vCPUs (AMD EPYC).", "r²SCAN relaxation in a fixed cell (60 atoms, 12 k-points, spin-polarised, cell with vacuum, 9 steps): 76 min on 16 vCPUs (Intel Xeon).", "r²SCAN relaxation in a fixed cell, with its SCF unconverged, 2 runs (60 atoms, spin-polarised, cell with vacuum): 29 min (16 k-points) and 33 min (12 k-points) on 16 vCPUs (Intel Xeon).", "r²SCAN single point with band energies, 2 runs (60 atoms, bands at 16 k-points, spin-polarised, cell with vacuum): 31 min (20 k-points) and 32 min (25 k-points) on 32 vCPUs (Intel Xeon).", "r²SCAN single point with band energies (20 atoms, 24 k-points, bands at 1 k-point, spin-polarised): 5.4 min on 4 vCPUs (Intel Xeon).", "r²SCAN single point with band energies, 2 runs (spin-polarised): 3.2 min (20 atoms, 64 k-points, bands at 1 k-point) and 42 min (60 atoms, 20 k-points, bands at 16 k-points, cell with vacuum) on 16 vCPUs (Intel Xeon).", "HSE06 single point with band energies, 2 runs (20 atoms, 24 k-points, bands at 2 k-points, spin-polarised): 2.8 to 4.8 min each on 16 vCPUs.", "PBEsol+U single point, 2 runs (20 atoms, 8 k-points, spin-polarised): 8 to 41 s each on 4 vCPUs.", "PBEsol+U search for the lowest filling of the orbitals (20 atoms, 8 k-points, spin-polarised, light settings): 2.8 min on 4 vCPUs (AMD EPYC).", "HSE06 single point, 3 runs (40 atoms, spin-polarised, cell with vacuum): from 1.9 h (6 k-points) to 6.3 h (9 k-points) on 16 vCPUs (Intel Xeon), summing to 11 h.", "r²SCAN single point with band energies, with its SCF unconverged (60 atoms, 20 k-points, bands at 16 k-points, spin-polarised, cell with vacuum): 21 min on 16 vCPUs (AMD EPYC).", "HSE06 single point, with its SCF unconverged, 2 runs (40 atoms, 6 k-points, spin-polarised, cell with vacuum): 2.9 to 7.9 min each on 16 vCPUs.", "Together these used 562 vCPU-hours and 86 s of an H100.", "These runs were for 3 cuts of its faces together."]}}